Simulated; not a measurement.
{"formula": "ZnS", "space_group": "P3m1", "property": "Seebeck coefficient against doping and temperature", "of": {"carriers": "holes"}, "method": {"name": "Boltzmann equation at a constant relaxation time, on HSE06's bands with spin–orbit coupling, as our own script fitted them to its levels and r²SCAN's", "program": "The DFT code and BoltzTraP2 26.3.1", "known_error": "In our only tests with gaps over 1 eV in r²SCAN, on three oxides and TiCoSb, whose gaps reach 2.2 eV, it fell short of all 14 measured coefficients, typically by a third. Our checks add no k-points between the lines that a note describes, so a value can occasionally be off by several times what they show, above all where many bands cross near an edge, as in a supercell."}, "notes": ["Each mass is that of one parabolic band with as many holes and the same conductivity or Seebeck coefficient.", "The values without an axis are for grains of all orientations side by side.", "While one sign of carrier conducts, the coefficient depends on how the relaxation time changes with energy, and not on its length. The second set of values has scattering in proportion to the density of states, which in doped crystals missed measurements by more, nearly always falling short, and sometimes had the wrong sign.", "The highest power factor is sought among the dopings of 10¹⁷ to 10²¹ per cm³ that give the coefficient the carriers' own sign, and leave the Fermi level within 0.5 eV of the gap.", "Doping only moves the Fermi level in the static crystal's bands, which is crude at 10²¹ per cm³. Phonon drag and polarons are left out, and whether the crystal can be so doped or so heated isn't calculated.", "The remaining notes are on the crystal's structure and ground state.", "The gap in r²SCAN is typically 20 to 30% too narrow, by our tests."], "structure": {"cell": {"a": 3.809, "c": 43.621}, "sites": [["Zn", "1a", 0, 0, 0], ["Zn", "1a", 0, 0, 0.143], ["Zn", "1a", 0, 0, 0.286], ["Zn", "1a", 0, 0, 0.5715], ["Zn", "1a", 0, 0, 0.7145], ["Zn", "1b", "1/3", "2/3", 0.0714], ["Zn", "1b", "1/3", "2/3", 0.2145], ["Zn", "1b", "1/3", "2/3", 0.4288], ["Zn", "1b", "1/3", "2/3", 0.643], ["Zn", "1b", "1/3", "2/3", 0.8572], ["Zn", "1c", "2/3", "1/3", 0.3573], ["Zn", "1c", "2/3", "1/3", 0.5002], ["Zn", "1c", "2/3", "1/3", 0.7858], ["Zn", "1c", "2/3", "1/3", 0.9287], ["S", "1a", 0, 0, 0.0535], ["S", "1a", 0, 0, 0.1966], ["S", "1a", 0, 0, 0.3395], ["S", "1a", 0, 0, 0.625], ["S", "1a", 0, 0, 0.7679], ["S", "1b", "1/3", "2/3", 0.125], ["S", "1b", "1/3", "2/3", 0.2681], ["S", "1b", "1/3", "2/3", 0.4824], ["S", "1b", "1/3", "2/3", 0.6966], ["S", "1b", "1/3", "2/3", 0.9108], ["S", "1c", "2/3", "1/3", 0.4108], ["S", "1c", "2/3", "1/3", 0.5537], ["S", "1c", "2/3", "1/3", 0.8393], ["S", "1c", "2/3", "1/3", 0.9822]], "relaxed_in": "r²SCAN", "starting_structure": "a calculated one from the Materials Project"}, "values": {"net_doping_per_cm3": [1e+18, 1e+19, 1e+20, 1e+21], "seebeck_coefficient_microvolt_per_K": {"300 K": [542, 347, 172, 58], "600 K": [656, 458, 267, 108], "900 K": [717, 519, 323, 147]}, "seebeck_coefficient_with_scattering_by_density_of_states_microvolt_per_K": {"300 K": [462, 269, 106, 36], "600 K": [579, 382, 198, null], "900 K": [646, 449, 257, null]}, "seebeck_coefficient_by_axis_microvolt_per_K": {"a": {"300 K": [543, 348, 174, 61], "600 K": [660, 463, 272, 112], "900 K": [722, 524, 329, 152]}, "c": {"300 K": [null, null, null, null], "600 K": [null, null, null, null], "900 K": [null, null, null, null]}}, "conductivity_over_relaxation_time_1e18_per_ohm_m_s": {"300 K": [0.023, 0.22, 2.1, null], "600 K": [null, null, null, null], "900 K": [null, null, null, null]}, "conductivity_over_relaxation_time_by_axis_1e18_per_ohm_m_s": {"a": {"300 K": [0.026, 0.26, 2.5, 24], "600 K": [0.024, 0.24, 2.4, 23], "900 K": [0.024, 0.24, 2.3, 23]}, "c": {"300 K": [null, null, null, null], "600 K": [null, null, null, null], "900 K": [null, null, null, null]}}, "fermi_level_below_the_valence_band_top_eV": {"300 K": [-0.09, -0.03, 0.05, 0.2], "600 K": [-0.25, -0.13, 0.0, 0.19], "900 K": [-0.44, -0.26, -0.07, 0.17]}, "conductivity_mass_in_electron_masses": {"300 K": [1.3, 1.3, 1.3, null], "600 K": [null, null, null, null], "900 K": [null, null, null, null]}, "seebeck_mass_in_electron_masses": {"300 K": [1.5, 1.5, 1.6, 2.0], "600 K": [1.8, 1.8, 1.8, 2.0], "900 K": [1.9, 1.9, 1.9, 2.0]}, "highest_power_factor_over_relaxation_time_1e10_W_per_m_K2_s": {"300 K": null, "600 K": null, "900 K": null}, "doping_at_that_power_factor_per_cm3": {"300 K": null, "600 K": null, "900 K": null}, "seebeck_coefficient_at_that_power_factor_microvolt_per_K": {"300 K": null, "600 K": null, "900 K": null}, "gap_of_these_bands_eV": 3.38}, "ground_state": {"method": "r²SCAN", "program": "dft", "energy_above_hull_meV_per_atom": 0, "magnetic_order": "none"}, "notes_on_the_results": {"notes": ["The bands are r²SCAN's, corrected by a fit to HSE06's own levels at 35 k-points. Near the edges the fit misses a point that is left out of it by about 2 meV, on average.", "The bands have a gap of 3.38 eV, against a gap of 2.71 eV in r²SCAN with spin–orbit coupling.", "The sums count the calculated bands' states within 1.2 eV of the band edges, with BoltzTraP2's limit on the Fermi function's argument (fd._FD_XMAX) set to 60. For the second set, our script finds the mean squared velocity at each energy in bins of 0.005 meV, on up to eight randomly shifted k-meshes.", "BoltzTraP2 interpolated the bands from 220 k-points that symmetry leaves distinct, and misses further points near the edges by about 2 meV. The crystal's lattice planes lie up to 43.6 Å apart, so each k-point near a band edge was put on a line of 16 across the zone, at right angles to those planes. As a check, the sums were repeated with lines of half as many, and with a Fourier series that is smoother from one line to the next, each time with other random shifts. That changes the given tables of Seebeck coefficients and conductivities by 5% or less, with a coefficient's size taken as at least 86 μV/K and at most 500. Any that it changes by over 5%, or doesn't give, is null, as is an axis's coefficient wherever its conductivity is. So is any mass or power factor that rests on one, or itself changes by over 10%, or whose best doping isn't settled."]}, "run_times": {"this_property": ["r²SCAN+SOC single point with band energies, 5 runs (28 atoms, 36 k-points): from 20 s (bands at 5 k-points) to 63 s (bands at 14 k-points) on 16 vCPUs, summing to 3.8 min.", "Gaussian-process model of a hybrid's correction to the bands, 3 runs: 1 to 2 s each on 4 vCPUs (AMD EPYC), summing to 4 s.", "HSE06+SOC single point with band energies, 5 runs (28 atoms, 25 k-points, bands at 6 k-points, light settings): 16 to 31 min each on 16 vCPUs (Intel Xeon), summing to 1.9 h.", "r²SCAN+SOC single point with band energies, 3 runs (28 atoms, 36 k-points, bands at 60 k-points): 3.6 to 15 min each on 16 vCPUs (Intel Xeon), summing to 23 min.", "BoltzTraP2, band interpolation and Boltzmann transport, 3 runs (28 atoms, 82 bands): from 3.2 min (116 irreducible k-points) to 14 min (220 irreducible k-points) on 4 vCPUs, summing to 27 min.", "Together these used 39 vCPU-hours."]}}